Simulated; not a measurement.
{"formula": "La2PdAl7", "space_group": "I4_1md", "property": "electric field gradients and quadrupole couplings", "method": {"name": "r²SCAN", "program": "our DFT code", "known_error": "In our tests on 74 crystals, 83 quadrupole couplings of various elements lay typically 10% from the measured ones, and within 25% four times in five, though small ones can be far off."}, "notes": ["The gradients are for atoms at rest. Vzz is the tensor's principal value of largest size. A coupling is the size of eQVzz/h, for the isotope's tabulated quadrupole moment Q (Stone, IAEA, INDC(NDS)-0833, 2021). A site's number counts its element's sites in the structure's order.", "The gradient at Pd is what is left of large parts that cancel. In our repeats of gradients over 0.3 × 10²¹ V/m² that passed our other checks, our DFT code's and VASP's sizes differed by over a quarter at 3 of 36 sites of Pd and 12 of 55 of Pt."], "caution": "Some of these results are doubtful; see the notes after them.", "structure": {"cell": {"a": 6.162, "c": 21.834}, "sites": [["La", "4a", 0, 0, 0], ["La", "4a", 0, 0, 0.4999], ["Pd", "4a", 0, 0, 0.6815], ["Al", "4a", 0, 0, 0.1874], ["Al", "4a", 0, 0, 0.305], ["Al", "4a", 0, 0, 0.7942], ["Al", "16c", 0.2374, 0.2485, 0.8725]], "relaxed_in": "r²SCAN", "starting_structure": "a guess, made by putting other elements into another crystal's structure, and relaxing or resizing it with learned potentials"}, "values": {"sites": {"La1": {"Vzz_1e21_V_per_m2": -6.34, "asymmetry": 0.55, "isotope": "139La", "quadrupole_coupling_size_MHz": 31.6, "highest_NQR_line_MHz": 6.56}, "La2": {"Vzz_1e21_V_per_m2": -6.84, "asymmetry": 0.89, "isotope": "139La", "quadrupole_coupling_size_MHz": 34.1, "highest_NQR_line_MHz": 6.68}, "Pd": {"Vzz_1e21_V_per_m2": 0.82, "asymmetry": 0.27, "isotope": "105Pd", "quadrupole_coupling_size_MHz": 13.0, "highest_NQR_line_MHz": 3.85}, "Al1": {"Vzz_1e21_V_per_m2": 0.35, "asymmetry": 0.0, "Vzz_axis": "along c (towards a neighbouring Al)", "isotope": "27Al", "quadrupole_coupling_size_MHz": 1.25, "highest_NQR_line_MHz": 0.374}, "Al2": {"Vzz_1e21_V_per_m2": -0.3, "asymmetry": 0.1, "Vzz_axis": "at right angles to c", "isotope": "27Al", "quadrupole_coupling_size_MHz": 1.08, "highest_NQR_line_MHz": 0.323}, "Al3": {"Vzz_1e21_V_per_m2": -1.04, "asymmetry": 0.53, "Vzz_axis": "along c (towards a neighbouring Pd)", "isotope": "27Al", "quadrupole_coupling_size_MHz": 3.7, "highest_NQR_line_MHz": 1.06}, "Al4": {"Vzz_1e21_V_per_m2": -1.88, "asymmetry": 0.83, "Vzz_axis": "at 37° to its shortest bond (to Pd)", "isotope": "27Al", "quadrupole_coupling_size_MHz": 6.68, "highest_NQR_line_MHz": 1.82}}}, "ground_state": {"method": "r²SCAN", "program": "our DFT code", "energy_above_hull_meV_per_atom": 0, "magnetic_order": "none"}, "notes_on_the_results": {"notes": ["By Löwdin's projections, Al1's p orbital along the axis of Vzz holds 0.75 electrons, and the two across it 0.79 each on average; Al3's p orbital along the axis of Vzz holds 0.78 electrons, and the two across it 0.72 each on average; Al4's p orbital along the axis of Vzz holds 0.83 electrons, and the two across it 0.68 each on average. These counts move charge from anions to cations, so they compare only between sites with like neighbours, and to about 0.03 electron. In our tests an imbalance of under 0.2 electron followed the gradient poorly.", "At La1, La2 and Pd, a coarser mesh of k-points may change the gradient by up to a quarter, or by 0.04 × 10²¹ V/m² where it is small.", "Where the asymmetry is near 1, Vzz's sign and axis say little.", "The remaining notes are on the crystal's structure and ground state.", "Learned potentials relaxed some other structures of this formula and put them higher, and DFT didn't calculate them, so one may still be lower."]}, "run_times": {"this_property": ["Our DFT code, r²SCAN single point with electric field gradients, 2 runs (20 atoms): 15 s (243 k-points) and 34 s (512 k-points) on 16 vCPUs (AMD EPYC).", "Our DFT code, r²SCAN single point (20 atoms, 243 k-points): 14 s on 16 vCPUs (AMD EPYC).", "Together these used 17 vCPU-minutes."]}}